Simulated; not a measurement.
{"formula": "Ca3Pt4Zn7", "space_group": "C2/m", "property": "electric field gradients and quadrupole couplings", "method": {"name": "r²SCAN", "program": "dft", "known_error": "These runs use's own PAW data, which differ from the ground state's."}, "notes": ["The gradients are for atoms at rest. Vzz is the tensor's principal value of largest size. A coupling is the size of eQVzz/h, for the isotope's tabulated quadrupole moment Q (Stone, IAEA, INDC(NDS)-0833, 2021). A site's number counts its element's sites in the structure's order.", "Spin–orbit coupling is left out, which can move the gradients at and beside Pt. In our tests it moved some heavy elements' by next to nothing, and Bi's in Bi₂Se₃ by over half."], "structure": {"cell": {"a": 15.493, "b": 4.287, "c": 9.301, "beta": 124.72}, "sites": [["Ca", "2a", 0, 0, 0], ["Ca", "4i", 0.3017, 0, 0.2973], ["Pt", "4i", 0.1158, 0, 0.8292], ["Pt", "4i", 0.3337, 0, 0.7085], ["Zn", "2c", 0, 0, 0.5], ["Zn", "4i", 0.1445, 0, 0.4185], ["Zn", "4i", 0.3209, 0, 0.974], ["Zn", "4i", 0.4981, 0, 0.7112]], "relaxed_in": "r²SCAN", "starting_structure": "a calculated one from the Alexandria database"}, "values": {"sites": {"Ca1": {"Vzz_1e21_V_per_m2": 1.25, "asymmetry": 0.53, "isotope": "43Ca", "quadrupole_coupling_size_MHz": 1.23, "highest_NQR_line_MHz": 0.256}, "Ca2": {"Vzz_1e21_V_per_m2": 2.73, "asymmetry": 0.42, "isotope": "43Ca", "quadrupole_coupling_size_MHz": 2.69, "highest_NQR_line_MHz": 0.566}, "Pt1": {"Vzz_1e21_V_per_m2": 16.3, "asymmetry": 0.3, "Vzz_axis": "at 79° to its shortest bond (to Zn)"}, "Pt2": {"Vzz_1e21_V_per_m2": -15.1, "asymmetry": 0.45, "Vzz_axis": "at 34° to its shortest bond (to Zn)"}, "Zn1": {"Vzz_1e21_V_per_m2": -8.93, "asymmetry": 0.03, "isotope": "67Zn", "quadrupole_coupling_size_MHz": 26.4, "highest_NQR_line_MHz": 7.9}, "Zn2": {"Vzz_1e21_V_per_m2": -3.37, "asymmetry": 0.71, "isotope": "67Zn", "quadrupole_coupling_size_MHz": 9.94, "highest_NQR_line_MHz": 2.76}, "Zn3": {"Vzz_1e21_V_per_m2": -3.54, "asymmetry": 0.52, "isotope": "67Zn", "quadrupole_coupling_size_MHz": 10.5, "highest_NQR_line_MHz": 2.99}, "Zn4": {"Vzz_1e21_V_per_m2": 6.83, "asymmetry": 0.65, "isotope": "67Zn", "quadrupole_coupling_size_MHz": 20.1, "highest_NQR_line_MHz": 5.64}}}, "ground_state": {"method": "r²SCAN", "program": "dft", "energy_above_hull_meV_per_atom": 27, "magnetic_order": "none"}, "notes_on_the_results": {"notes": ["By Löwdin's projections in the DFT code, Pt1's d orbitals hold 9.35 electrons, and dxy + dx²−y² − (dxz + dyz)/2 − dz² is −0.05, with z along the axis of Vzz; Pt2's d orbitals hold 9.34 electrons, and dxy + dx²−y² − (dxz + dyz)/2 − dz² is +0.02, with z along the axis of Vzz. These counts move charge from anions to cations, so they compare only between sites with like neighbours, and to about 0.03 electron. A positive imbalance makes Vzz more positive, but uneven p orbitals, which aren't counted, often outweigh it.", "The gradient at Pt1 and Pt2 is what is left of large parts that cancel.", "At Ca1, Ca2, Zn1, Zn2, Zn3 and Zn4, a coarser mesh of k-points may change the gradient by up to a quarter, or by 0.04 × 10²¹ V/m² where it is small.", "We haven't compared a gradient at Pt1 and Pt2 with measurement, so the known error doesn't cover it."]}, "run_times": {"this_property": ["r²SCAN single point with electric field gradients (14 atoms, 800 k-points): 91 s on 16 vCPUs (Intel Xeon).", "r²SCAN single point with electric field gradients on a coarser k-mesh as a check (14 atoms, 400 k-points): 81 s on 4 vCPUs (Intel Xeon).", "r²SCAN single point (14 atoms, 400 k-points): 28 s on 16 vCPUs (AMD EPYC).", "Together these used 37 vCPU-minutes."]}}